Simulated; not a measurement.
{"formula": "Sr2AuGa3Ge4", "space_group": "P-4m2", "property": "orbital make-up of the electronic states", "method": {"name": "r²SCAN, with Löwdin's projections of the states", "program": "our DFT code", "known_error": "In our tests on 61 crystals, our DFT code and VASP agreed within 0.05 eV on a centre and 1 point on a share nine times in ten, but another choice of orbitals often changes a share by 10 to 60% of itself, and typically moves a centre by 0.1 eV, or by 0.3 for an early metal's d and 0.7 for a metal's p."}, "notes": ["Our DFT code projects the states on free atoms' orbitals, made orthogonal by Löwdin's method, and our own script averages over energy, so counts and shares are approximate.", "A shell's centre is the mean energy of the middle 80% of its filled states, over all its element's atoms, and its marks are the means around their 10% and 90% points. Its count includes its share of the bonds, so a formally empty shell has one too.", "Energies are from the Fermi level, and states are counted down to −12 eV, or −17 for Ga 4s, Ga 4p, Ge 4s and Ge 4p. A shell may have gaps between its marks, so its centre is a mean and needn't be a level. Weight in a distant band can pull a mark far out, and the centre too.", "Densities of states are of both spins, and are converged to about 5%, except beside narrow peaks and in dips. Those at the Fermi level are averaged over about 0.1 eV, so beside a steep edge they take in its tail.", "The rest of the states lies in shells that aren't named, such as most elements' outer s, or in no orbital, as between the atoms. Most metals' empty p shells aren't projected on, so their neighbours' counts and shares take in part of that weight.", "The empty d shell of Sr is projected on for the shares, and not for the counts.", "The d shell of Sr is wide enough to take in part of the neighbours' states, so its weight at the Fermi level can be too high.", "These states are calculated without spin–orbit coupling, which would split Au 5d."], "structure": {"cell": {"a": 4.625, "c": 10.105}, "sites": [["Sr", "2g", 0, 0.5, 0.2454], ["Au", "1a", 0, 0, 0], ["Ga", "1b", 0.5, 0.5, 0], ["Ga", "2g", 0, 0.5, 0.6223], ["Ge", "1c", 0.5, 0.5, 0.5], ["Ge", "1d", 0, 0, 0.5], ["Ge", "2g", 0, 0.5, 0.8704]], "relaxed_in": "r²SCAN", "starting_structure": "a calculated one from the Alexandria database"}, "values": {"filled_shells": {"Au 5d": {"electrons_per_atom": 9.7, "centre_eV": -4.99, "lower_mark_eV": -6.0, "upper_mark_eV": -3.3}, "Ga 4s": {"electrons_per_atom": 1.2, "centre_eV": -6.86, "lower_mark_eV": -11.0, "upper_mark_eV": -2.1}, "Ga 4p": {"electrons_per_atom": 2.2, "centre_eV": -4.31, "lower_mark_eV": -9.9, "upper_mark_eV": -1.0}, "Ge 4s": {"electrons_per_atom": 1.4, "centre_eV": -8.58, "lower_mark_eV": -11.2, "upper_mark_eV": -2.7}, "Ge 4p": {"electrons_per_atom": 3.0, "centre_eV": -3.37, "lower_mark_eV": -7.5, "upper_mark_eV": -0.7}}, "states_at_the_fermi_level_per_eV_per_atom": 0.24, "mean_states_per_eV_per_atom_in_ranges_from_the_fermi_level": {"−1.5 to 0 eV": 0.34, "−0.3 to 0 eV": 0.3, "0 to 0.3 eV": 0.25, "0 to 1.5 eV": 0.33}, "shares_at_the_fermi_level_percent": {"Ge 4p": 46, "Ga 4p": 17, "Sr 4d": 12, "Ga 4s": 8, "Ge 4s": 7, "Au 5d": 3, "the rest": 7}, "states_at_the_fermi_level_per_eV_per_atom_of_its_element": {"Sr 4d": 0.15, "Au 5d": 0.075, "Ga 4s": 0.061, "Ga 4p": 0.14, "Ge 4s": 0.045, "Ge 4p": 0.28}}, "ground_state": {"method": "r²SCAN", "program": "our DFT code", "energy_above_hull_meV_per_atom": 87, "magnetic_order": "none"}, "notes_on_the_results": {"notes": ["Within 1.5 eV of the Fermi level the density of states, per eV and atom and averaged over about 0.1 eV, is highest (0.53) at the upper end of that range. Within 1.5 eV of the Fermi level it is lowest (0.21) at +0.25 eV."]}, "run_times": {"this_property": ["Our DFT code, r²SCAN single point with density of states, 2 runs (10 atoms, 256 k-points, 1,372-point k-mesh for the density of states): 62 to 64 s each on 16 vCPUs (Intel Xeon).", "Of these, the runs added for the analysis of the shells (methods run: r²SCAN) used 17 vCPU-minutes.", "Of these, the runs added for the analysis of the Fermi level (methods run: r²SCAN) used 17 vCPU-minutes.", "A calculation may also rest on runs that weren't added for it."]}}